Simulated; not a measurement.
{"formula": "TlCu2Br2Cl", "space_group": "Cmcm", "property": "effective masses", "method": {"name": "r²SCAN+rVV10 without spin–orbit coupling or phonons, as the bare bands' conductivity masses, averaged over each edge's carriers at 300 K", "program": "The DFT code and BoltzTraP2 26.3.1"}, "notes": ["A carrier's mass is the harmonic mean over directions.", "The distance to the next band is the least at one k-point, among the states within 0.1 eV of the edge.", "Spin–orbit coupling on its heavy atoms can change the masses markedly.", "Coordinates of k are in the reciprocal axes of the conventional cell.", "The remaining notes are on the crystal's structure and ground state.", "r²SCAN binds monovalent Cu in halides too weakly against divalent Cu and the metal, by 0.3 to 0.5 eV for each Cu atom in our tests against measurement. So it makes the real CuCl, CuBr and CuI unstable, and halides with less Cu too stable.", "r²SCAN+rVV10 puts Cu's and Ag's filled d levels too high, so such a compound's gap is typically 1 to 2 eV too narrow, and can close.", "With spin–orbit coupling a gap in r²SCAN+rVV10 is usually too narrow, so it needn't be nearer the real one than the gap without."], "caution": "Some of these results are doubtful; see the notes after them.", "structure": {"cell": {"a": 9.613, "b": 12.117, "c": 5.141}, "sites": [["Tl", "4c", 0, 0.2052, 0.25], ["Cu", "8e", 0.3309, 0, 0], ["Br", "8g", 0.207, 0.8646, 0.25], ["Cl", "4c", 0, 0.6061, 0.25]], "relaxed_in": "r²SCAN+rVV10", "starting_structure": "a calculated one from the Alexandria database"}, "values": {"electron_mass_mₑ": 0.63, "electron_masses_by_direction_mₑ": {"along a": 0.5, "along c": 0.73, "along b": 0.74}, "electron_density_of_states_mass_mₑ": 0.62, "effective_density_of_conduction_states_at_300_K_per_cm3": 1.2e+19, "conduction_bottom_at": "zone-boundary point k = (0, 1, 0)", "distance_to_the_next_conduction_band_eV": 0.51, "hole_mass_mₑ": 4.5, "hole_masses_by_direction_mₑ": {"along c": 2.3, "along a": 5.6, "along b": 16}, "hole_density_of_states_mass_mₑ": 7.0, "effective_density_of_valence_states_at_300_K_per_cm3": 4.6e+20, "valence_top_at": "near k = (0, 0, 0.29)", "distance_to_the_next_valence_band_eV": 0.0}, "ground_state": {"method": "r²SCAN+rVV10", "program": "dft", "energy_above_hull_meV_per_atom": 36, "magnetic_order": "none"}, "notes_on_the_results": {"on_the_method": {"known_error": "We have no test on bands as narrow as its holes', whose masses depend strongly on the functional, and whose real carriers often hop as small polarons."}}, "run_times": {"this_property": ["r²SCAN+rVV10 single point with band energies, 5 runs (12 atoms, 32 k-points): from 4 s (bands at 42 k-points) to 37 s (bands at 320 k-points) on 16 vCPUs, summing to 92 s.", "r²SCAN+rVV10 single point with band energies (12 atoms, 32 k-points, bands at 1 k-point): 17 s on 4 vCPUs (Intel Xeon).", "BoltzTraP2, band interpolation and Boltzmann transport (12 atoms, 9 bands, 468 irreducible k-points): 7 s on 4 vCPUs (AMD EPYC).", "Together these used 26 vCPU-minutes."]}}